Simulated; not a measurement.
{"fragment": "CH3CH2CH3", "formula": "C3H8", "face": "C54-TiSi₂(131)", "about": "Part of a network of reactions for the thermal atomic layer deposition of TiSi2 on itself. The slab was cut from the crystal at rev-vdW-DF2's lattice (a = 4.805, b = 8.267, c = 8.541 Å), and is 7.5 Å thick, with its lowest 50% of atoms held and Si and Ti outermost. In rev-vdW-DF2 its surface energy is 10% above that of the lowest face that was tried, (111), at chemical potentials midway between those of the film's equilibria with its two neighbouring solids. In rev-vdW-DF2's tests of this slab with Cl, CO and an adatom, a finer k-mesh than the energies' moved an energy of adsorption by up to 0.01 eV (0.8%), a wider cell (where the site was the same) by 0.008 eV (0.5%), and more held layers by 0.01 eV (0.7%), where the percentages are of those energies' mean size. By rev-vdW-DF2's static energies this ending would take up more Si even at the film's Si-poor limit, so a lone fragment here binds to a face that would probably be partly covered. The film is taken to be this form of the crystal, though it may grow in another, or be amorphous.", "method": "Plane-wave PAW DFT. rev-vdW-DF2 made the structures and vibrations, from starts that learned potentials proposed, and r²SCAN+rVV10, optB88-vdW and RPBE are single points on those structures. optB88-vdW is close kin to rev-vdW-DF2, so their agreement shows little, and RPBE has no dispersion, so it binds large fragments too weakly. A star marks what is adsorbed. Each fragment is alone in its cell on a clean face, where a film that grows is crowded and rough. Energies are electronic, with no zero-point energy unless they say so. The slab is Ti24Si48, with its lowest 36 atoms held, in a cell of 1.11 nm² by 25 Å, with a dipole correction. Its k-mesh is 2×2 shifted for structures and 3×3 shifted for energies, which are extrapolated from a Gaussian smearing of 0.2 eV. Each energy had a search for lower electronic states. rev-vdW-DF2's also tested for a magnet, and the other methods have spin only where it found one. Free molecules and solids were relaxed in rev-vdW-DF2 too, in cells and meshes of their own, and each method has one cutoff for them and the slab. Atoms count as bonded within 1.22 times the sum of their covalent radii plus 0.1 Å, and hollows of different stacking aren't told apart. Wavenumbers are with the slab held still, so by the reduced mass the stretch of a bond to one of its atoms is too low, by up to about half where that atom is much the lighter.", "search": "The learned potential PET-MAD relaxed 112 starts, which were made by docking it at random sites. It then tried 64 changes to the lowest. Another learned potential relaxed 144 more starts. DFT relaxed 5 of the proposed structures.", "known_errors": ["Against 9 binding energies of H, O and small molecules on Ru, Rh and Ir, derived from measurements, the mean absolute error was 0.33 eV (29% of the mean size) in rev-vdW-DF2, 0.49 (43%) in r²SCAN+rVV10, 0.33 (29%) in optB88-vdW and 0.29 (25%) in RPBE. In rev-vdW-DF2, all of them were too strong. RPBE's error is mostly that of NH₃ and two alkanes, which it binds too weakly or not at all. In rev-vdW-DF2, 7 differences between them of over 0.2 eV (0.61 on average) were 25% off, and 100% had the right sign. So rev-vdW-DF2 missed our pass mark (0.2 eV and 25%, with differences under 50% off and 85% right in sign). Trends between faces are barely tested. No measured case had a halogen, a precursor or a large ligand, or was on Mo or a compound.", "A random 75 early fragments were searched again, about three times as hard and from another seed. In rev-vdW-DF2 that found a state over 0.1 eV lower (3% of a mean formation energy) in 6 of them, by at most 0.8 eV. The larger ones among them had had about 50 to 65 starts on PET-MAD, where later ones have 112."], "adsorption_energy_eV": {"reaction": "CH3CH2CH3(g) → CH3CH2CH3*", "rev-vdW-DF2": -0.68, "r²SCAN+rVV10": -0.74, "optB88-vdW": -0.73, "RPBE": -0.03, "range": "0.71 eV, 130% of their mean size (0.06 eV without RPBE)", "signs": "too near zero to tell"}, "formation_energy_eV": {"reaction": "3 CH4(g) → CH3CH2CH3* + 2 H2(g)", "rev-vdW-DF2": 0.65, "r²SCAN+rVV10": 0.76, "optB88-vdW": 0.61, "RPBE": 1.57, "range": "0.96 eV, 107% of their mean size (0.15 eV without RPBE)", "signs": "agree"}, "desorption": {"about": "Whole, by detailed balance with an ideal gas, assuming that every collision sticks with no barrier, on 15 sites a nm². It may react sooner. The adsorbate's atoms vibrate harmonically on a rigid slab, with imaginary modes and those under 50 cm⁻¹ raised to that, which understates the entropy of what is loosely bound.", "°C": [200, 300, 400], "rev-vdW-DF2_zero_point_change_on_adsorbing_eV": 0.01, "free_energy_of_adsorption_at_10_Pa_eV": {"rev-vdW-DF2": [0.46, 0.69, 0.91], "r²SCAN+rVV10": [0.4, 0.63, 0.85], "optB88-vdW": [0.42, 0.64, 0.87]}, "log10_rate_constant_per_s": {"rev-vdW-DF2": [9.0, 10.1, 10.8], "r²SCAN+rVV10": [8.3, 9.6, 10.4], "optB88-vdW": [8.5, 9.7, 10.5], "range": [0.7, 0.5, 0.4]}, "unbound_at_this_structure_or_too_weakly_bound_for_a_rate_in": ["RPBE"]}, "in_rev-vdW-DF2": {"bonded": "C to 1 Ti; H to 1 Ti", "bonds_to_the_slab_Å": {"C5–Ti(s)": [2.58], "H7–Ti(s)": [2.14]}, "own_bonds_Å": {"C1–C5": 1.53, "C5–C8": 1.53}, "bader_charge_e": -0.03, "bader_charges_e": {"C1": 0.03, "C5": -0.01, "C8": 0.03}, "work_function_eV": {"clean": 4.38, "with_it": 3.92}, "d_band_centre_of_the_bonded_atoms_when_clean_eV": 0.95, "largest_move_of_a_slab_atom_Å": 0.06, "wavenumbers_cm-1": "20 32 58 117 129 185 192 318 378 868 872 894 898 1016 1147 1195 1229 1247 1353 1374 1430 1432 1443 1451 1525 2659 2719 2936 2941 3004 3008 3017 3020", "poses_and_their_eV_above_it_on_the_structures_mesh": [["C to 1 Ti; H to 1 Ti", 0.0], ["C to 1 Ti", 0.04], ["C to 1 Ti; H to 1 Ti", 0.05]], "structure_Å": "C1 0.00 0.00 3.31; H2 -0.79 -0.35 4.00; H3 -0.44 0.74 2.63; H4 0.78 0.50 3.91; C5 0.60 -1.18 2.55; H6 -0.23 -1.67 1.96; H7 1.40 -0.78 1.87; C8 1.23 -2.24 3.46; H9 1.65 -3.07 2.88; H10 2.04 -1.80 4.05; H11 0.48 -2.64 4.15; Ti(s) 0.60 -1.38 -0.01"}, "run_times": ["a search for a fragment's poses with the learned potential PET-MAD (83 atoms): 590 s on 16 vCPUs (Intel Xeon).", "relaxations with a learned potential, and not DFT (83 atoms): 29 s on one shared H100.", "rev-vdW-DF2 relaxation of a slab, 6 runs (72 to 83 atoms): 31 to 407 s each on 16 vCPUs (AMD EPYC, Intel Xeon).", "rev-vdW-DF2 single point on a slab, with a search for lower electronic states, 3 runs (72 to 83 atoms): 14 to 487 s each on 16 vCPUs (AMD EPYC, Intel Xeon).", "r²SCAN+rVV10 single point on a slab, with a search for lower electronic states, 2 runs (72 to 83 atoms): 104 to 223 s each on 16 vCPUs (AMD EPYC, Intel Xeon).", "optB88-vdW single point on a slab, with a search for lower electronic states, 2 runs (72 to 83 atoms): 31 to 88 s each on 16 vCPUs (AMD EPYC, Intel Xeon).", "RPBE single point on a slab, with a search for lower electronic states, 2 runs (72 to 83 atoms): 40 to 81 s each on 16 vCPUs (Intel Xeon).", "rev-vdW-DF2 force constants of an adsorbate by finite differences in the DFT code, 2 runs (83 atoms): 425 to 814 s each on 16 vCPUs (AMD EPYC, Intel Xeon)."]}